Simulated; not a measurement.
{"formula": "CaAu2Zn3", "space_group": "P6/mmm", "property": "Mössbauer parameters", "of": {"nucleus": "197Au"}, "method": {"name": "r²SCAN", "program": "dft", "known_error": "Those of linear gold(I) were 11 to 38% too small, and those of square-planar gold(III) up to 1.9 mm/s off, most of all where the measured one is near zero."}, "notes": ["Spin–orbit coupling is left out, which can move the gradients at and beside Au. In our tests it moved some heavy elements' by next to nothing, and Bi's in Bi₂Se₃ by over half.", "The line was fitted to shifts from −1.47 to +2.45 mm/s, so one outside that range may be further off."], "caution": "The crystal's structure or ground state is in some doubt; see the notes after the results.", "structure": {"cell": {"a": 9.604, "c": 4.236}, "sites": [["Ca", "1a", 0, 0, 0], ["Ca", "2d", "1/3", "2/3", 0.5], ["Au", "6l", 0.1906, 0.3812, 0], ["Zn", "3f", 0.5, 0, 0], ["Zn", "6k", 0.2951, 0, 0.5]], "relaxed_in": "r²SCAN", "starting_structure": "a calculated one from the Alexandria database"}, "values": {"sites": {"Au": {"isomer_shift_mm_per_s": null, "quadrupole_splitting_mm_per_s": 1.89, "Vzz_1e21_V_per_m2": 17.7, "asymmetry": 0.24, "Vzz_axis": "at right angles to c"}}}, "ground_state": {"method": "r²SCAN", "program": "dft", "energy_above_hull_meV_per_atom": 30, "magnetic_order": "none"}, "notes_on_the_results": {"notes": ["The parameters are for atoms at rest. Velocities are for the γ ray of 77.3 keV. The splitting has the sign of eQVzz, for the ground level's tabulated quadrupole moment Q of +547 mb (Stone, IAEA, INDC(NDS)-0833, 2021).", "At Au the isomer shift comes out as +4.33 mm/s.", "By Löwdin's projections in the DFT code, Au's d orbitals hold 9.74 electrons, and dxy + dx²−y² − (dxz + dyz)/2 − dz² is −0.02, with z along the axis of Vzz. These counts move charge from anions to cations, so they compare only between sites with like neighbours, and to about 0.03 electron. A positive imbalance makes Vzz more positive, but uneven p orbitals, which aren't counted, often outweigh it.", "The isomer shift is against a source in Pt, from the density at the nucleus by a straight line that is fitted to the measured shifts of 12 sites. It misses those by nearly a fifth of their range, so the shift isn't given as a value.", "The remaining notes are on the crystal's structure and ground state.", "Another structure of this formula, one from Alexandria in space group P6/mmm too but with its atoms arranged differently, lies 24 meV per atom below the crystal."]}, "run_times": {"this_property": ["r²SCAN single point with electric field gradients (18 atoms, 735 k-points): 65 s on 4 vCPUs (Intel Xeon).", "r²SCAN single point with electric field gradients on a coarser k-mesh as a check (18 atoms, 300 k-points): 98 s on 4 vCPUs (Intel Xeon).", "r²SCAN single point (18 atoms, 324 k-points): 80 s on 4 vCPUs (Intel Xeon).", "Together these used 16 vCPU-minutes."]}}